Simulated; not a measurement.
{"material": "amorphous GaTbO₃ on monolayer WSe₂", "family": "amorphous insulators on monolayer channels", "design": {"channel": "WSe2", "host": "Ga", "guest": "Tb", "share": 0.5, "nitrogen": 0}, "what": "one periodic stack of amorphous GaTbO₃ and monolayer WSe₂, with two interfaces", "formula": "Ga26Tb26W12H8O82Se24", "method": "A stack is periodic, with one perfect trigonal prismatic sheet of 12 formula units between the two faces of a film of the insulator. The film was melted and quenched alone by the learned potential PET-MAD, with every mass set to 25 u, and four hydrogens on each face, which extra anions balance (two H₂O in an oxide). Restraints kept it within 21 Å, the anions apart, and each hydrogen on an anion near its face. That potential, with D3's dispersion, laid the sheet on the film and set the stack's height. Then r²SCAN+rVV10 relaxed its atoms for up to about eight steps at Γ, and r²SCAN at one other k-point lined up the sheet and the film's middle by the potentials at their atoms. The insulator's edges are medians over 6 cells of the glass alone, which PET-MAD quenched and r²SCAN relaxed. They are from PBE0 with 1/ε∞ of exact exchange, in one snapshot of PET-MAD's zero-point and 300 K vibrations. The sheet is cut from the 2H crystal, as r²SCAN+rVV10 relaxes that. Its edges are the free sheet's in HSE06, each moved as spin–orbit coupling moves r²SCAN's. The code is our DFT code, but for the crystal, the spin–orbit shifts and the glass's ε∞, which are VASP's.", "check_against_measurements": {"summary": "This method failed its check, against 20 barriers for holes by photoemission on MoS₂ and WS₂ of one or more layers. A change of insulator was 1.31 eV off (root mean square), where 0.5 was allowed and predicting no change gives 1.28. The values were 1.0 eV off, and the worst, one each of TiO₂ and ZnO, 2.5 eV. Three changes of channel on silica were 0.95 eV off, against 0.57. Six conduction edges by internal photoemission were from 0.4 eV too low to 1.4 eV too high. These figures are from before hydrogen was tethered to the anions in the melt. The channel's gap, which the barrier for electrons subtracts, is unchecked, as are the density, the permittivity and the bonds.", "properties": {}}, "known_limit": "Where our DFT code holds a lanthanide's 4f shell in the core, it uses pslibrary's PAW files with an added f projector. That projector was set by agreement with VASP, so a repeat in VASP isn't wholly independent.", "caveats": ["The barriers rest on the dipoles of the film's faces, which the potential and the assumed amount of hydrogen set, and the standard errors leave that out. The potential feels no long-range field, and nothing keeps a film unpolarised. So a stack's barriers are for the film's middle, between faces whose own can differ by 2 eV. An insulator that is grown on a sheet may meet it quite differently, and its screening of the sheet's gap isn't included.", "A stack has a gap if r²SCAN gives it over 0.3 eV at its one k-point. The others are averaged in, and the mean is unsound if they are the majority.", "The learned potential treated Tb as Y. DFT has Tb with its 4f shell in the core, so the edges leave out any 4f levels.", "By our own rule, a cell is partly crystallised if its cations' strongest Bragg peak is over half a perfect crystal's. Glassy ones have 0.15 to 0.4 of it, and some lie between.", "The hybrid's gaps of these glasses can miss those of real films by about 2 eV either way. Silica's is 9.9 eV against a measured 8.9 (Afanas'ev and Stesmans, 2000).", "The quick quench leaves defects in some films, such as molecules of water, or silicon with under four anions."], "this_stack": {"electron_barrier_ev": 0.917, "hole_barrier_ev": 2.515, "r2scan_gap_at_one_k_point_ev": 2.257}, "mean_of_all_stacks": {"electron_barrier_ev": 1.194, "hole_barrier_ev": 2.238, "percent_with_a_gap": 100.0}, "partly_crystallised": false, "strongest_bragg_peak_of_the_cations": 0.198, "closest_pair_across_without_hydrogen": {"atoms": "Se–O", "angstrom": 3.12}, "hydrogens_on_no_anion": 0, "oxygens_with_two_or_more_hydrogens": 0, "quench_ps": 15.3, "structure_from_learned_potential": {"lattice_angstrom": [[11.424, 0.0, 0.0], [-5.712, 9.894, 0.0], [0.0, 0.0, 24.955]], "sites_fractional": [["W", 0.1725, 0.6756, 0.0616], ["Se", 0.8391, 0.3442, 0.9955], ["Se", 0.8399, 0.3441, 0.1293], ["W", 0.3394, 0.0119, 0.0627], ["Se", 0.0055, 0.6767, 0.9958], ["Se", 0.0079, 0.6764, 0.1283], ["W", 0.1735, 0.177, 0.0625], ["Se", 0.8392, 0.8429, 0.9969], ["Se", 0.8404, 0.8453, 0.1294], ["W", 0.3398, 0.5104, 0.0632], ["Se", 0.0066, 0.1772, 0.9956], ["Se", 0.0057, 0.1784, 0.1276], ["W", 0.5066, 0.8432, 0.0624], ["Se", 0.1747, 0.5099, 0.9956], ["Se", 0.1723, 0.5107, 0.1291], ["W", 0.5062, 0.3447, 0.0638], ["Se", 0.1728, 0.0098, 0.9959], ["Se", 0.1722, 0.0102, 0.1296], ["W", 0.6723, 0.6769, 0.0636], ["Se", 0.3406, 0.3445, 0.9965], ["Se", 0.338, 0.343, 0.13], ["W", 0.8392, 0.0105, 0.0625], ["Se", 0.5064, 0.6763, 0.9964], ["Se", 0.5058, 0.6778, 0.1299], ["W", 0.6731, 0.1783, 0.0628], ["Se", 0.34, 0.8451, 0.9961], ["Se", 0.339, 0.8431, 0.1275], ["W", 0.8393, 0.5101, 0.0628], ["Se", 0.5059, 0.1793, 0.9967], ["Se", 0.506, 0.1769, 0.1296], ["W", 0.0066, 0.8435, 0.0628], ["Se", 0.6722, 0.5107, 0.9966], ["Se", 0.6742, 0.5112, 0.1307], ["W", 0.0061, 0.3451, 0.062], ["Se", 0.6728, 0.0101, 0.9963], ["Se", 0.6725, 0.0106, 0.1291], ["Ga", 0.8067, 0.7567, 0.6081], ["O", 0.7589, 0.615, 0.5577], ["Tb", 0.7392, 0.6052, 0.2704], ["Tb", 0.508, 0.4299, 0.5464], ["O", 0.4069, 0.506, 0.399], ["Tb", 0.8948, 0.9825, 0.4277], ["O", 0.9468, 0.3637, 0.495], ["Ga", 0.646, 0.8492, 0.3155], ["O", 0.0794, 0.6239, 0.6742], ["Ga", 0.8043, 0.1035, 0.6568], ["Ga", 0.2699, 0.5243, 0.7975], ["O", 0.2717, 0.3125, 0.3294], ["O", 0.6218, 0.4526, 0.472], ["O", 0.4901, 0.9838, 0.787], ["O", 0.3052, 0.8566, 0.6913], ["Tb", 0.6367, 0.5913, 0.4081], ["O", 0.2062, 0.0213, 0.7094], ["O", 0.1428, 0.3517, 0.8183], ["Tb", 0.0321, 0.9402, 0.2911], ["Ga", 0.2191, 0.0681, 0.5167], ["O", 0.3956, 0.2043, 0.5061], ["O", 0.2551, 0.0524, 0.3032], ["O", 0.5586, 0.2417, 0.7213], ["Tb", 0.43, 0.2616, 0.3104], ["O", 0.8368, 0.062, 0.7315], ["O", 0.7975, 0.6058, 0.3531], ["O", 0.5814, 0.3701, 0.3767], ["O", 0.6235, 0.451, 0.7984], ["Ga", 0.2465, 0.6628, 0.7063], ["Ga", 0.9552, 0.8403, 0.8209], ["O", 0.464, 0.7088, 0.3231], ["O", 0.9488, 0.7525, 0.2385], ["O", 0.7242, 0.2224, 0.3576], ["Ga", 0.3877, 0.5665, 0.4647], ["Tb", 0.2218, 0.2143, 0.792], ["O", 0.8725, 0.4662, 0.4151], ["Tb", 0.1904, 0.9122, 0.63], ["O", 0.4109, 0.9373, 0.3567], ["O", 0.5641, 0.076, 0.8828], ["O", 0.1808, 0.8931, 0.4311], ["O", 0.2508, 0.9323, 0.5432], ["O", 0.1005, 0.2039, 0.7215], ["Tb", 0.6916, 0.2939, 0.6447], ["Ga", 0.3849, 0.1614, 0.6937], ["O", 0.9502, 0.491, 0.7746], ["O", 0.311, 0.3906, 0.4964], ["O", 0.627, 0.0344, 0.6855], ["O", 0.1167, 0.7956, 0.332], ["Ga", 0.4694, 0.8975, 0.6573], ["Tb", 0.4954, 0.089, 0.5459], ["O", 0.4129, 0.0967, 0.6305], ["O", 0.6335, 0.9877, 0.2814], ["Ga", 0.5233, 0.9112, 0.8498], ["O", 0.1533, 0.4533, 0.6152], ["O", 0.895, 0.0167, 0.6361], ["Ga", 0.8839, 0.7388, 0.5082], ["O", 0.0499, 0.1179, 0.249], ["O", 0.5714, 0.598, 0.7198], ["O", 0.0268, 0.0712, 0.3602], ["O", 0.5343, 0.1571, 0.2656], ["O", 0.096, 0.0844, 0.4758], ["O", 0.9931, 0.6675, 0.4966], ["O", 0.1434, 0.6179, 0.4085], ["Tb", 0.5983, 0.8538, 0.5326], ["O", 0.6118, 0.3195, 0.5703], ["O", 0.3257, 0.8299, 0.2531], ["O", 0.2443, 0.6817, 0.7838], ["O", 0.519, 0.4931, 0.2893], ["O", 0.4226, 0.7216, 0.6784], ["O", 0.3618, 0.1635, 0.3977], ["O", 0.9539, 0.8026, 0.6526], ["O", 0.428, 0.5798, 0.8288], ["O", 0.7248, 0.4854, 0.6818], ["Tb", 0.9048, 0.627, 0.7206], ["Ga", 0.5731, 0.4325, 0.7273], ["O", 0.9979, 0.2024, 0.553], ["Tb", 0.971, 0.9805, 0.7153], ["O", 0.5611, 0.6693, 0.4884], ["O", 0.4675, 0.8915, 0.5852], ["Ga", 0.5177, 0.6382, 0.6572], ["O", 0.7244, 0.1341, 0.5845], ["Tb", 0.2447, 0.7843, 0.4836], ["Tb", 0.2364, 0.3546, 0.6661], ["Ga", 0.3798, 0.5133, 0.3204], ["O", 0.0698, 0.7741, 0.8041], ["Tb", 0.9904, 0.6982, 0.4009], ["O", 0.6505, 0.7645, 0.6129], ["O", 0.1048, 0.5942, 0.8881], ["Ga", 0.006, 0.4585, 0.6389], ["O", 0.3574, 0.131, 0.8073], ["Ga", 0.6725, 0.0244, 0.7625], ["O", 0.2777, 0.6139, 0.4994], ["O", 0.6295, 0.2055, 0.4706], ["Ga", 0.47, 0.9805, 0.2841], ["O", 0.8773, 0.438, 0.5933], ["Tb", 0.9613, 0.2921, 0.7629], ["Tb", 0.632, 0.6701, 0.803], ["O", 0.8872, 0.88, 0.5466], ["Tb", 0.5817, 0.2292, 0.8107], ["Tb", 0.2267, 0.2534, 0.4165], ["Ga", 0.8409, 0.1866, 0.5259], ["Tb", 0.257, 0.6985, 0.3293], ["Tb", 0.1473, 0.4119, 0.5331], ["O", 0.1668, 0.088, 0.5897], ["O", 0.8142, 0.7471, 0.8676], ["Tb", 0.0655, 0.2701, 0.3113], ["O", 0.3788, 0.316, 0.7154], ["Ga", 0.9961, 0.052, 0.5746], ["O", 0.4264, 0.4802, 0.6176], ["O", 0.7643, 0.037, 0.4822], ["Ga", 0.2643, 0.9736, 0.3674], ["Tb", 0.6117, 0.0391, 0.412], ["Tb", 0.2802, 0.9277, 0.7753], ["O", 0.0645, 0.3153, 0.402], ["O", 0.0486, 0.0178, 0.8061], ["O", 0.7529, 0.1985, 0.792], ["O", 0.7596, 0.4101, 0.2823], ["O", 0.4724, 0.917, 0.4799], ["O", 0.875, 0.23, 0.2578], ["O", 0.8444, 0.7682, 0.4397], ["O", 0.6456, 0.882, 0.8108], ["Tb", 0.7991, 0.4425, 0.515], ["Ga", 0.7536, 0.4063, 0.3577], ["Ga", 0.7175, 0.2243, 0.2825], ["Ga", 0.5184, 0.2679, 0.4422], ["O", 0.7737, 0.8081, 0.2923], ["O", 0.4027, 0.7682, 0.8885], ["O", 0.218, 0.4875, 0.7234], ["O", 0.2078, 0.4972, 0.3021], ["Ga", 0.0153, 0.4356, 0.4233], ["O", 0.8489, 0.7724, 0.7593], ["O", 0.6995, 0.9138, 0.3857], ["O", 0.8912, 0.2936, 0.6764], ["Ga", 0.0739, 0.6148, 0.8195], ["H", 0.3507, 0.8062, 0.2196], ["H", 0.047, 0.1338, 0.2112], ["H", 0.0141, 0.7227, 0.2387], ["H", 0.8445, 0.139, 0.2454], ["H", 0.5991, 0.0896, 0.9188], ["H", 0.4091, 0.6916, 0.8735], ["H", 0.2002, 0.6584, 0.8944], ["H", 0.8242, 0.7776, 0.9043]]}, "structure_after_r2scan": {"lattice_angstrom": [[11.424, 0.0, 0.0], [-5.712, 9.894, 0.0], [0.0, 0.0, 24.955]], "sites_fractional": [["W", 0.2487, 0.7511, 0.0629], ["Se", 0.9143, 0.4179, 0.9963], ["Se", 0.9146, 0.4178, 0.131], ["W", 0.415, 0.0848, 0.0634], ["Se", 0.0811, 0.7505, 0.9962], ["Se", 0.0834, 0.7511, 0.13], ["W", 0.248, 0.2509, 0.0632], ["Se", 0.9146, 0.9168, 0.9966], ["Se", 0.9144, 0.917, 0.1302], ["W", 0.4148, 0.5839, 0.0633], ["Se", 0.0814, 0.2516, 0.9962], ["Se", 0.0814, 0.2518, 0.1296], ["W", 0.5807, 0.917, 0.0629], ["Se", 0.2479, 0.5834, 0.9965], ["Se", 0.2484, 0.5847, 0.1303], ["W", 0.5799, 0.4166, 0.0635], ["Se", 0.248, 0.0839, 0.9964], ["Se", 0.248, 0.0842, 0.1306], ["W", 0.7471, 0.7508, 0.0637], ["Se", 0.4143, 0.4173, 0.9961], ["Se", 0.4138, 0.4171, 0.1306], ["W", 0.9149, 0.0841, 0.0631], ["Se", 0.581, 0.7503, 0.996], ["Se", 0.5804, 0.751, 0.1306], ["W", 0.7483, 0.2521, 0.0637], ["Se", 0.4139, 0.918, 0.9963], ["Se", 0.4157, 0.9184, 0.1298], ["W", 0.9153, 0.584, 0.0637], ["Se", 0.5813, 0.2514, 0.9965], ["Se", 0.5812, 0.251, 0.1307], ["W", 0.0814, 0.9169, 0.0635], ["Se", 0.7477, 0.5835, 0.9971], ["Se", 0.7465, 0.583, 0.1304], ["W", 0.0805, 0.4181, 0.0633], ["Se", 0.7485, 0.085, 0.9967], ["Se", 0.7474, 0.0835, 0.1299], ["Ga", 0.7869, 0.7388, 0.6077], ["O", 0.7391, 0.5971, 0.557], ["Tb", 0.7209, 0.5837, 0.2682], ["Tb", 0.4921, 0.4196, 0.5449], ["O", 0.3843, 0.4813, 0.3985], ["Tb", 0.8755, 0.9638, 0.4288], ["O", 0.9239, 0.3407, 0.4941], ["Ga", 0.6273, 0.8276, 0.3158], ["O", 0.0606, 0.6072, 0.6746], ["Ga", 0.7825, 0.0851, 0.6568], ["Ga", 0.2507, 0.5067, 0.797], ["O", 0.2527, 0.2895, 0.3279], ["O", 0.6055, 0.4361, 0.4699], ["O", 0.4702, 0.9669, 0.7885], ["O", 0.286, 0.8404, 0.6924], ["Tb", 0.6174, 0.5735, 0.4053], ["O", 0.1893, 0.0071, 0.7103], ["O", 0.1232, 0.3356, 0.8184], ["Tb", 0.0105, 0.9177, 0.291], ["Ga", 0.2021, 0.0592, 0.5199], ["O", 0.3774, 0.1913, 0.5049], ["O", 0.2345, 0.0303, 0.3025], ["O", 0.5385, 0.2252, 0.7225], ["Tb", 0.4143, 0.2403, 0.3082], ["O", 0.8146, 0.0424, 0.7312], ["O", 0.7798, 0.5839, 0.3511], ["O", 0.5616, 0.3515, 0.3757], ["O", 0.6066, 0.4374, 0.799], ["Ga", 0.2276, 0.645, 0.7066], ["Ga", 0.9354, 0.8224, 0.822], ["O", 0.4461, 0.6864, 0.3237], ["O", 0.931, 0.733, 0.236], ["O", 0.7018, 0.2011, 0.3555], ["Ga", 0.3672, 0.5453, 0.4637], ["Tb", 0.2038, 0.1982, 0.7929], ["O", 0.8519, 0.443, 0.413], ["Tb", 0.171, 0.8947, 0.6313], ["O", 0.3933, 0.9156, 0.3544], ["O", 0.5598, 0.0652, 0.8854], ["O", 0.1636, 0.8703, 0.4288], ["O", 0.2304, 0.9199, 0.5438], ["O", 0.0788, 0.1855, 0.7229], ["Tb", 0.6692, 0.2746, 0.6447], ["Ga", 0.3669, 0.147, 0.6939], ["O", 0.9307, 0.4722, 0.7746], ["O", 0.2877, 0.3706, 0.496], ["O", 0.6056, 0.0182, 0.6856], ["O", 0.0983, 0.77, 0.3303], ["Ga", 0.4486, 0.8806, 0.6573], ["Tb", 0.4767, 0.0735, 0.5453], ["O", 0.3967, 0.0826, 0.6309], ["O", 0.6148, 0.9641, 0.28], ["Ga", 0.5073, 0.8979, 0.8514], ["O", 0.1336, 0.4376, 0.6148], ["O", 0.8723, 0.9976, 0.6358], ["Ga", 0.8644, 0.72, 0.5075], ["O", 0.0249, 0.0939, 0.2478], ["O", 0.5521, 0.5832, 0.7208], ["O", 0.0091, 0.0515, 0.3606], ["O", 0.5113, 0.1286, 0.2623], ["O", 0.0773, 0.0646, 0.4765], ["O", 0.9736, 0.6477, 0.4963], ["O", 0.1237, 0.5926, 0.4102], ["Tb", 0.5676, 0.8282, 0.5313], ["O", 0.5925, 0.3038, 0.5694], ["O", 0.3076, 0.7991, 0.2498], ["O", 0.2235, 0.6623, 0.784], ["O", 0.5002, 0.4732, 0.2887], ["O", 0.4034, 0.7053, 0.6782], ["O", 0.3459, 0.1413, 0.3961], ["O", 0.9346, 0.786, 0.653], ["O", 0.4064, 0.5627, 0.8304], ["O", 0.703, 0.4678, 0.6818], ["Tb", 0.8843, 0.6088, 0.7214], ["Ga", 0.5534, 0.4174, 0.728], ["O", 0.9782, 0.1841, 0.5529], ["Tb", 0.9503, 0.9613, 0.7158], ["O", 0.5413, 0.644, 0.4881], ["O", 0.4409, 0.8723, 0.5852], ["Ga", 0.497, 0.62, 0.6576], ["O", 0.7033, 0.1173, 0.5849], ["Tb", 0.2228, 0.7665, 0.4855], ["Tb", 0.2127, 0.3312, 0.6643], ["Ga", 0.3595, 0.4902, 0.3197], ["O", 0.0484, 0.7541, 0.8054], ["Tb", 0.9711, 0.6754, 0.4002], ["O", 0.6292, 0.7445, 0.6121], ["O", 0.0849, 0.5748, 0.8891], ["Ga", 0.986, 0.4415, 0.6391], ["O", 0.34, 0.1143, 0.8098], ["Ga", 0.6509, 0.0058, 0.7627], ["O", 0.2719, 0.6049, 0.5023], ["O", 0.6114, 0.188, 0.4697], ["Ga", 0.4492, 0.9531, 0.281], ["O", 0.8578, 0.4217, 0.5935], ["Tb", 0.9419, 0.2733, 0.7631], ["Tb", 0.6118, 0.6526, 0.805], ["O", 0.874, 0.8618, 0.5471], ["Tb", 0.565, 0.2155, 0.812], ["Tb", 0.2091, 0.2309, 0.4157], ["Ga", 0.8192, 0.1646, 0.5263], ["Tb", 0.2376, 0.6763, 0.3302], ["Tb", 0.1264, 0.3969, 0.5323], ["O", 0.1493, 0.0784, 0.5925], ["O", 0.7958, 0.7359, 0.8699], ["Tb", 0.0448, 0.2482, 0.3109], ["O", 0.3591, 0.3003, 0.7164], ["Ga", 0.976, 0.0341, 0.5753], ["O", 0.4069, 0.4621, 0.6182], ["O", 0.7403, 0.0134, 0.4836], ["Ga", 0.2473, 0.9523, 0.3657], ["Tb", 0.5897, 0.0186, 0.4109], ["Tb", 0.2592, 0.9108, 0.7765], ["O", 0.0418, 0.2897, 0.4018], ["O", 0.0313, 0.9993, 0.8064], ["O", 0.7331, 0.1795, 0.7923], ["O", 0.7296, 0.3837, 0.2803], ["O", 0.4503, 0.901, 0.4795], ["O", 0.856, 0.2143, 0.2563], ["O", 0.8265, 0.749, 0.4386], ["O", 0.6262, 0.8653, 0.8119], ["Tb", 0.7785, 0.4224, 0.5141], ["Ga", 0.7322, 0.3849, 0.3558], ["Ga", 0.6944, 0.1996, 0.2803], ["Ga", 0.5008, 0.2505, 0.4412], ["O", 0.7554, 0.7858, 0.2942], ["O", 0.3836, 0.7575, 0.8906], ["O", 0.2016, 0.4696, 0.7225], ["O", 0.1879, 0.4745, 0.3024], ["Ga", 0.9918, 0.4098, 0.4223], ["O", 0.8294, 0.7545, 0.7604], ["O", 0.6788, 0.8925, 0.3861], ["O", 0.872, 0.2755, 0.676], ["Ga", 0.0535, 0.5953, 0.8203], ["H", 0.3429, 0.7632, 0.2233], ["H", 0.0409, 0.1189, 0.2106], ["H", 0.9988, 0.7063, 0.2357], ["H", 0.8319, 0.1275, 0.2407], ["H", 0.636, 0.0947, 0.9092], ["H", 0.3859, 0.6788, 0.8756], ["H", 0.1796, 0.6408, 0.8957], ["H", 0.8066, 0.7765, 0.9047]]}, "definitions": "The barrier for holes is the channel's valence edge less the insulator's, and that for electrons is the insulator's conduction edge less the channel's. By our own rule, the glass's valence edge passes over one filled level for every 20 anions, which in oxides usually puts it 0.2 to 0.7 eV under the highest, and with nitrogen can put it further. Its conduction edge passes over up to as many empty levels that are spread over fewer than ten atoms.", "run_times": ["r²SCAN and HSE06 on the channel in our DFT code, 2 runs (3 to 12 atoms): 24 to 45 s each on 16 vCPUs (AMD EPYC, Intel Xeon).", "melt, quench and vibrations of the glass with PET-MAD, 6 runs (110 atoms): 2,431 to 2,535 s each on 4 vCPUs (AMD EPYC).", "r²SCAN relaxation of the glass in our DFT code, 6 runs (110 atoms): 120 to 667 s each on 16 vCPUs (AMD EPYC).", "levels of the glass in our DFT code, once with HSE06 and twice with dielectric-dependent PBE0, 6 runs (110 atoms): 600 to 714 s each on 16 vCPUs (AMD EPYC, Intel Xeon).", "melt and quench of the film with PET-MAD, 16 runs (142 atoms): 2,154 to 3,027 s each on 4 vCPUs (AMD EPYC).", "relaxation of the sheet on the film with PET-MAD and D3, 16 runs (178 atoms): 396 to 761 s each on 4 vCPUs (AMD EPYC).", "r²SCAN+rVV10 relaxation of the stack in our DFT code, 15 runs (178 atoms): 100 to 294 s each on 16 vCPUs (AMD EPYC, Intel Xeon).", "r²SCAN+rVV10 relaxation of the stack in our DFT code, with no result as it stopped with an error, 2 runs: 269 to 291 s each on 16 vCPUs (AMD EPYC)."]}